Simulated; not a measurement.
{"formula": "Ru2PdGa3", "space_group": "Cmmm", "property": "surface energy and work function", "of": {"face": "(1 1 0)", "termination": "half a plane of Pd, with Ga at 0.69 Å beneath it as cut"}, "method": {"name": "r²SCAN on a slab", "program": "dft", "known_error": "In our r²SCAN tests, work functions were 0.2 eV too low on average and up to 0.7 (37 faces of 16 crystals), and five elements' mean surface energies within 21% of measurement; compounds' are untested."}, "notes": ["The surface stress is rough: in our test on one face of a metal, it went from 0.8 to 1.9 N/m with the mesh and the thickness.", "The cut leaves half of one plane on each side, and a face that ends in a whole plane can have very different values.", "The cut breaks 19.4 Pd–Ga (2.60 to 2.70 Å), 19.4 Ru–Ga (2.61 Å), 14.5 Ga–Ga (2.85 to 3.06 Å), 9.7 Ru–Pd (2.93 Å) and 4.8 Ru–Ru (3.11 Å) bonds per nm², for the two new faces together.", "The slab is bare and stoichiometric. A learned potential (PET-OMat) chose its cut and starting positions, from which r²SCAN relaxed it. A reconstruction may have been missed, and no other thickness was tried."], "caution": "The crystal's structure or ground state is in some doubt; see the notes after the results.", "structure": {"cell": {"a": 4.194, "b": 12.764, "c": 3.074}, "sites": [["Ru", "4i", 0, 0.3399, 0], ["Pd", "2a", 0, 0, 0], ["Ga", "2c", 0.5, 0, 0.5], ["Ga", "4j", 0, 0.1742, 0.5]], "relaxed_in": "r²SCAN", "starting_structure": "a guess, made by putting other elements into another crystal's structure, and relaxing or resizing it with learned potentials", "slab": {"atoms": 48, "thickness_A": 15.9, "surface_cell": {"a": 3.07, "b": 13.44, "gamma": 90.0}}}, "values": {"surface_energy_J_per_m2": 1.83, "work_function_eV": 4.31, "tensile_surface_stress_averaged_over_directions_N_per_m": 2.0, "outer_atoms_move_out_from_slab_middle_A": {"Pd": -0.08}}, "ground_state": {"method": "r²SCAN", "program": "dft", "energy_above_hull_meV_per_atom": 0, "magnetic_order": "none"}, "notes_on_the_results": {"notes": ["Another cut of this face gives 1.84 J/m², as the mean of its two sides.", "The remaining notes are on the crystal's structure and ground state.", "Learned potentials relaxed some other structures of this formula and put them higher, and DFT didn't calculate them, so one may still be lower."]}, "run_times": {"this_property": ["The learned potential PET-OMat, first guess at the structure, which DFT may not use (6 atoms): 8 s on 4 vCPUs (AMD EPYC).", "The learned potential PET-OMat, screening and relaxations of candidate slabs, 4 runs (at most 112 atoms): from 25 s (1 face) to 1.9 min (13 faces) on 16 vCPUs, summing to 3.6 min.", "r²SCAN relaxation in a fixed cell, 4 runs (cell with vacuum, 4 steps): from 11 s (12 atoms, 108 k-points) to 2.0 min (48 atoms, 36 k-points) on 16 vCPUs (Intel Xeon), summing to 4.7 min.", "r²SCAN single point (12 atoms, 234 k-points, cell with vacuum): 60 s on 4 vCPUs (Intel Xeon).", "r²SCAN single point, 7 runs: from 15 s (6 atoms, 2,574 k-points) to 2.0 min (60 atoms, 65 k-points, cell with vacuum) on 16 vCPUs, summing to 6.3 min.", "Together these used 4.0 vCPU-hours.", "These runs were for 4 cuts of its faces together."]}}